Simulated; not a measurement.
{"material": "BaSi₆ on 6H-SiC(000-1)", "family": "contacts to silicon carbide", "design": {"semiconductor": "6H-SiC", "face": "(000-1)", "contact": "BaSi6"}, "name": "BaSi₆ on 6H-SiC(000-1)", "semiconductor": "6H-SiC", "semiconductor_face": "(000-1)", "contact": "BaSi6", "contact_structure": "relaxed from COD 8103027", "contact_space_group": "Cmcm", "spin": "none, so any magnetic order is left out", "terminating_element": null, "segregated_element": null, "method": "Periodic cells of alternating semiconductor and contact, each with two interfaces and its own orientation of the contact, which takes the strain. The learned potential PET-MAD chose each cell's endings and arrangement. Our DFT code then relaxed all but the semiconductor's middle in r²SCAN (PAW, 480 eV). A barrier joins r²SCAN's Fermi level to the bulk's HSE06 band edges through the electrostatic potential in that middle, with spin–orbit coupling in the valence edge. It is the named face's, and the interface energy is the mean of that face's and the opposite one's. The interface energy is against the bulk semiconductor and the strained contact, whose strain energy is the learned potential's, at the chemical potentials given, which are in the middle of any range that is left free, and against the pure element for any added atoms. That with no reservoir has each cell at the potentials that favour it least, of those that the two crystals allow. A relaxation has settled once its forces are under 0.12 eV/Å and the next step promises under 0.03 eV, or once they are under 0.35 eV/Å and two steps have gained under 0.03 eV.", "check_against_measurements": {"summary": "This method failed its comparison with measurements on such contacts. Against 8 published barriers of cleanly laid or reacted contacts on bare 6H-SiC, it was 0.39 eV off (root mean square), and 0.18 eV too high on average. Seven more, on oxygen-covered 3C-SiC, were 0.71 eV too low. Over all 15, the difference between two contacts was 0.51 eV off, which is worse than the 0.41 eV of predicting none, and had the right sign in only 12 of 23 pairs that differ by 0.2 eV or more. Most compounds, and interface energies, are unchecked. The calculated gaps are 0.11 to 0.14 eV under the measured ones in Hara's thesis (Kyoto University). So these values are this method's, and aren't known to be a real contact's.", "properties": {}}, "notes": ["with one cell, the barrier is that of the arrangement found, and another search could give a different one", "on this polar face the barrier is rough, as the potential's slope in the semiconductor's middle is followed in a straight line to the face", "every interface is clean and at 0 K; the search lets the outer 3 to 4 Å of each crystal mix, which for a reactive metal can take up most or all of the contact, as that may be only 11 Å thick", "the search is short and can miss the lowest arrangement, and the barriers have no image lowering or band bending", "the k-mesh is shifted to leave out the zone's centre, so states at a band's very edge aren't sampled; a negative barrier means that the Fermi level lies in the band, and its size is rough", "VASP supplied the band edges' small steps from the k-mesh to the true extrema, and the spin–orbit shift", "the search could add or remove outer atoms, so the element that meets the contact needn't be the one that usually ends this face"], "electron_barrier_eV": 1.12, "hole_barrier_eV": 1.79, "hse06_band_gap_eV": 2.91, "interface_energy_J_per_m2": 1.26, "interface_energy_with_no_reservoir_J_per_m2": 1.29, "values_are": "means over the cells", "cells_without_a_result": 0, "barrier_standard_error_eV": 0.27, "barrier_standard_error_is": "from the 0.27 eV by which such a contact's cells usually scatter", "chemical_potentials_against_the_elements_eV": {"Si": -0.05, "C": -0.66, "Ba": -0.32}, "cells": [{"contact_face": "(001)", "contact_strains_percent": [0.3, -6.4], "area_angstrom2": 65.6, "formula": "C64Ba12Si131", "electron_barrier_eV": 1.12, "hole_barrier_eV": 1.79, "interface_energy_J_per_m2": 1.26, "rough_electron_barrier_at_the_opposite_face_eV": 0.53, "k_mesh": [6, 2, 1], "largest_force_eV_per_angstrom": 0.065, "relaxation_settled": true, "thickest_mixed_layer_angstrom": 0.0, "contact_atoms": 71, "contact_atoms_over_3.6_angstrom_from_the_semiconductors": 62, "structure_from_the_learned_potential": {"lattice_angstrom": [[4.615, 2.664, 0.0], [-6.153, 10.658, 0.0], [-0.203, 1.876, 45.376]], "species": ["Si", "Si", "Si", "Si", "Si", "Si", "Ba", "Ba", "Ba", "Si", "Si", "Si", "Si", "Si", "Si", "Si", "Si", "Si", "Si", "C", "C", "C", "C", "C", "C", "C", "C", "Si", "Si", "Si", "Si", "Si", "Si", "Si", "Si", "C", "C", "C", "C", "C", "C", "C", "C", "Si", "Si", "Si", "Si", "Si", "Si", "Si", "Si", "C", "C", "C", "C", "C", "C", "C", "C", "Si", "Si", "Si", "Si", "Si", "Si", "Si", "Si", "C", "C", "C", "C", "C", "C", "C", "C", "Si", "Si", "Si", "Si", "Si", "Si", "Si", "Si", "C", "C", "C", "C", "C", "C", "C", "C", "Si", "Si", "Si", "Si", "Si", "Si", "Si", "Si", "C", "C", "C", "C", "C", "C", "C", "C", "Si", "Si", "Si", "Si", "Si", "Si", "Si", "Si", "C", "C", "C", "C", "C", "C", "C", "C", "Si", "Si", "Si", "Si", "Si", "Si", "Si", "Si", "C", "C", "C", "C", "C", "C", "C", "C", "Si", "Si", "Si", "Si", "Si", "Si", "Si", "Si", "Si", "Si", "Si", "Ba", "Ba", "Ba", "Si", "Si", "Si", "Si", "Si", "Si", "Si", "Si", "Si", "Si", "Si", "Si", "Si", "Si", "Si", "Si", "Si", "Si", "Ba", "Ba", "Ba", "Si", "Si", "Si", "Si", "Si", "Si", "Si", "Si", "Si", "Si", "Si", "Si", "Si", "Si", "Si", "Si", "Si", "Si", "Ba", "Ba", "Ba", "Si", "Si", "Si", "Si", "Si", "Si", "Si", "Si", "Si", "Si", "Si", "Si"], "cartesian_positions_angstrom": [[2.132, 5.71, -15.568], [-1.292, 8.322, -15.521], [-4.992, 11.054, -15.31], [-0.092, 6.353, -14.892], [3.463, 3.806, -14.74], [-3.445, 8.993, -14.72], [-1.875, 11.476, -13.487], [-2.946, 5.8, -13.47], [0.281, 3.607, -13.414], [-3.254, 8.83, -12.224], [3.196, 3.659, -12.199], [-1.553, 4.457, -10.536], [0.002, 7.082, -10.53], [-4.565, 9.732, -10.375], [-1.604, 9.72, -10.372], [3.073, 1.857, -10.358], [-0.044, 1.75, -10.34], [1.609, 4.431, -10.328], [-3.092, 7.166, -10.314], [-1.551, 11.545, -9.867], [0.015, 3.55, -9.853], [-4.611, 11.542, -9.85], [-0.018, 8.883, -9.828], [-1.548, 6.234, -9.826], [1.548, 6.213, -9.812], [-3.087, 8.893, -9.608], [3.088, 3.551, -9.603], [-1.538, 6.22, -7.912], [1.541, 6.224, -7.908], [0.0, 3.56, -7.898], [-0.007, 8.876, -7.891], [-4.61, 11.549, -7.872], [-1.538, 11.543, -7.876], [-3.076, 8.881, -7.772], [3.08, 3.557, -7.768], [0.001, 5.331, -7.291], [-3.078, 5.334, -7.288], [-6.132, 10.647, -7.248], [-0.018, 10.649, -7.247], [-1.534, 2.687, -7.251], [1.525, 2.658, -7.247], [-3.075, 10.678, -7.244], [-1.526, 7.985, -7.246], [-4.622, 7.985, -5.341], [-3.074, 10.669, -5.337], [-3.075, 5.33, -5.368], [-1.528, 7.985, -5.346], [-1.538, 2.68, -5.348], [0.0, 5.331, -5.369], [0.011, -0.005, -5.338], [1.529, 2.664, -5.341], [-1.536, 11.546, -4.716], [1.539, 0.891, -4.717], [0.004, 8.878, -4.723], [-3.076, 8.881, -4.732], [1.534, 6.22, -4.731], [-1.538, 6.212, -4.73], [3.079, 3.555, -4.733], [0.0, 3.559, -4.723], [-1.538, 11.546, -2.831], [1.538, 0.888, -2.831], [0.0, 8.882, -2.831], [-3.077, 8.882, -2.831], [1.538, 6.217, -2.831], [-1.538, 6.217, -2.831], [3.077, 3.553, -2.831], [0.0, 3.553, -2.831], [-3.077, 12.434, -2.204], [0.0, 1.776, -2.204], [-1.538, 9.77, -2.204], [-4.615, 9.77, -2.204], [0.0, 7.105, -2.204], [-3.077, 7.105, -2.204], [1.538, 4.441, -2.204], [-1.538, 4.441, -2.204], [-3.077, 12.434, -0.317], [0.0, 1.776, -0.317], [-1.538, 9.77, -0.317], [-4.615, 9.77, -0.317], [0.0, 7.105, -0.317], [-3.077, 7.105, -0.317], [1.538, 4.441, -0.317], [-1.538, 4.441, -0.317], [-4.615, 7.993, 0.307], [-3.077, 10.658, 0.307], [-3.077, 5.329, 0.307], [-1.538, 7.993, 0.307], [-1.538, 2.664, 0.307], [0.0, 5.329, 0.307], [0.0, 0.0, 0.307], [1.538, 2.664, 0.307], [-4.615, 7.993, 2.2], [-3.077, 10.658, 2.2], [-3.077, 5.329, 2.2], [-1.538, 7.993, 2.2], [-1.538, 2.664, 2.2], [0.0, 5.329, 2.2], [0.0, 0.0, 2.2], [1.538, 2.664, 2.2], [-3.077, 12.434, 2.831], [0.0, 1.776, 2.831], [-1.538, 9.77, 2.831], [-4.615, 9.77, 2.831], [0.0, 7.105, 2.831], [-3.077, 7.105, 2.831], [1.538, 4.441, 2.831], [-1.538, 4.441, 2.831], [-3.082, 12.444, 4.71], [-0.002, 1.778, 4.716], [-1.539, 9.762, 4.71], [-4.618, 9.769, 4.698], [0.006, 7.105, 4.726], [-3.085, 7.092, 4.714], [1.54, 4.445, 4.729], [-1.53, 4.434, 4.726], [-1.545, 11.546, 5.31], [1.536, 0.886, 5.328], [-0.01, 8.875, 5.388], [-3.083, 8.871, 5.314], [1.548, 6.22, 5.382], [-1.537, 6.218, 5.334], [3.077, 3.564, 5.365], [0.012, 3.542, 5.372], [-1.557, 11.547, 7.174], [-3.101, 8.866, 7.177], [-1.537, 6.218, 7.204], [-4.611, 11.534, 7.204], [3.087, 3.57, 7.264], [0.031, 3.536, 7.274], [1.554, 6.223, 7.291], [-0.029, 8.878, 7.304], [-3.074, 10.627, 7.786], [0.004, 5.331, 7.837], [-6.148, 10.652, 7.822], [-0.044, 10.679, 7.822], [-3.066, 5.353, 7.886], [1.584, 2.63, 7.887], [-1.594, 7.979, 7.884], [-1.514, 2.677, 7.945], [-0.286, 5.165, 9.689], [-3.163, 10.734, 9.654], [-4.618, 8.354, 9.668], [-1.625, 13.078, 9.683], [-2.159, 7.928, 9.703], [-2.674, 5.54, 9.73], [2.022, 2.311, 9.72], [-1.325, 2.947, 9.855], [1.295, 6.348, 11.026], [-1.516, 9.754, 11.048], [0.253, 1.629, 11.079], [-4.78, 9.553, 12.999], [2.242, 4.011, 13.035], [-1.264, 6.809, 13.044], [0.395, 9.192, 14.544], [-0.688, 3.845, 14.555], [-3.162, 11.84, 14.574], [-1.847, 9.862, 15.351], [0.702, 1.869, 15.357], [1.702, 7.192, 15.366], [-3.151, 8.018, 15.976], [0.404, 5.341, 15.972], [4.035, 2.69, 15.994], [-4.921, 9.383, 16.942], [-1.347, 6.72, 16.947], [2.242, 4.058, 16.932], [-1.572, 10.246, 17.718], [-2.615, 4.923, 17.722], [0.985, 2.256, 17.718], [-3.824, 10.928, 18.325], [-0.246, 8.26, 18.337], [-1.271, 2.936, 18.32], [-3.251, 7.936, 19.566], [0.339, 5.271, 19.559], [3.93, 2.612, 19.553], [-3.829, 10.929, 20.811], [-0.237, 8.262, 20.826], [-1.263, 2.934, 20.811], [-1.599, 10.231, 21.437], [-2.614, 4.893, 21.442], [0.979, 2.236, 21.425], [-4.939, 9.383, 22.177], [-1.343, 6.711, 22.186], [2.251, 4.05, 22.178], [-3.124, 8.078, 23.07], [0.48, 5.4, 23.08], [4.058, 2.741, 23.082], [-1.852, 9.895, 23.823], [1.756, 7.214, 23.83], [0.731, 1.891, 23.807], [0.376, 9.193, 24.419], [-0.614, 3.835, 24.44], [-3.198, 11.863, 24.464], [-4.827, 9.549, 25.697], [-1.23, 6.845, 25.653], [2.372, 4.183, 25.712], [0.365, 9.186, 26.881], [-0.612, 3.831, 26.927], [-3.195, 11.875, 26.985], [-1.867, 9.881, 27.492], [1.741, 7.182, 27.448], [0.717, 1.892, 27.661], [-3.135, 8.065, 28.246], [0.478, 5.394, 28.285], [4.063, 2.741, 28.409], [-4.85, 9.401, 29.264], [-1.355, 6.721, 29.098], [2.22, 4.072, 29.298]]}, "structure_relaxed_in_r2scan": {"lattice_angstrom": [[4.615, 2.664, 0.0], [-6.153, 10.658, 0.0], [-0.22, 1.91, 45.338]], "species": ["Si", "Si", "Si", "Si", "Si", "Si", "Ba", "Ba", "Ba", "Si", "Si", "Si", "Si", "Si", "Si", "Si", "Si", "Si", "Si", "C", "C", "C", "C", "C", "C", "C", "C", "Si", "Si", "Si", "Si", "Si", "Si", "Si", "Si", "C", "C", "C", "C", "C", "C", "C", "C", "Si", "Si", "Si", "Si", "Si", "Si", "Si", "Si", "C", "C", "C", "C", "C", "C", "C", "C", "Si", "Si", "Si", "Si", "Si", "Si", "Si", "Si", "C", "C", "C", "C", "C", "C", "C", "C", "Si", "Si", "Si", "Si", "Si", "Si", "Si", "Si", "C", "C", "C", "C", "C", "C", "C", "C", "Si", "Si", "Si", "Si", "Si", "Si", "Si", "Si", "C", "C", "C", "C", "C", "C", "C", "C", "Si", "Si", "Si", "Si", "Si", "Si", "Si", "Si", "C", "C", "C", "C", "C", "C", "C", "C", "Si", "Si", "Si", "Si", "Si", "Si", "Si", "Si", "C", "C", "C", "C", "C", "C", "C", "C", "Si", "Si", "Si", "Si", "Si", "Si", "Si", "Si", "Si", "Si", "Si", "Ba", "Ba", "Ba", "Si", "Si", "Si", "Si", "Si", "Si", "Si", "Si", "Si", "Si", "Si", "Si", "Si", "Si", "Si", "Si", "Si", "Si", "Ba", "Ba", "Ba", "Si", "Si", "Si", "Si", "Si", "Si", "Si", "Si", "Si", "Si", "Si", "Si", "Si", "Si", "Si", "Si", "Si", "Si", "Ba", "Ba", "Ba", "Si", "Si", "Si", "Si", "Si", "Si", "Si", "Si", "Si", "Si", "Si", "Si"], "cartesian_positions_angstrom": [[2.136, 5.686, -15.529], [-1.248, 8.265, -15.474], [-4.963, 11.027, -15.204], [-0.073, 6.314, -14.845], [3.463, 3.802, -14.716], [-3.369, 8.967, -14.679], [-1.874, 11.455, -13.467], [-2.942, 5.716, -13.38], [0.269, 3.575, -13.411], [-3.177, 8.792, -12.2], [3.175, 3.645, -12.185], [-1.555, 4.45, -10.592], [0.015, 7.084, -10.613], [-4.539, 9.728, -10.394], [-1.618, 9.711, -10.355], [3.076, 1.885, -10.364], [-0.051, 1.742, -10.347], [1.621, 4.432, -10.332], [-3.098, 7.175, -10.312], [-1.547, 11.552, -9.871], [0.022, 3.543, -9.851], [-4.601, 11.544, -9.851], [-0.032, 8.894, -9.822], [-1.555, 6.238, -9.835], [1.556, 6.203, -9.804], [-3.092, 8.894, -9.572], [3.09, 3.557, -9.571], [-1.543, 6.218, -7.94], [1.539, 6.219, -7.926], [-0.003, 3.556, -7.912], [-0.015, 8.873, -7.904], [-4.608, 11.551, -7.88], [-1.535, 11.544, -7.884], [-3.078, 8.879, -7.757], [3.078, 3.561, -7.756], [-0.004, 5.328, -7.289], [-3.083, 5.331, -7.286], [-6.131, 10.648, -7.24], [-0.021, 10.649, -7.232], [-1.534, 2.686, -7.234], [1.524, 2.657, -7.235], [-3.074, 10.681, -7.235], [-1.53, 7.981, -7.233], [-4.626, 7.984, -5.342], [-3.076, 10.67, -5.338], [-3.078, 5.329, -5.377], [-1.528, 7.982, -5.349], [-1.538, 2.683, -5.349], [-0.002, 5.331, -5.378], [0.012, -0.006, -5.34], [1.526, 2.662, -5.342], [-1.538, 11.546, -4.71], [1.539, 0.89, -4.712], [0.003, 8.878, -4.718], [-3.077, 8.882, -4.728], [1.532, 6.221, -4.729], [-1.539, 6.21, -4.727], [3.078, 3.554, -4.73], [0.0, 3.56, -4.718], [-1.538, 11.546, -2.831], [1.538, 0.888, -2.831], [0.0, 8.882, -2.831], [-3.077, 8.882, -2.831], [1.538, 6.217, -2.831], [-1.538, 6.217, -2.831], [3.077, 3.553, -2.831], [0.0, 3.553, -2.831], [-3.077, 12.434, -2.204], [0.0, 1.776, -2.204], [-1.538, 9.77, -2.204], [-4.615, 9.77, -2.204], [0.0, 7.105, -2.204], [-3.077, 7.105, -2.204], [1.538, 4.441, -2.204], [-1.538, 4.441, -2.204], [-3.077, 12.434, -0.317], [0.0, 1.776, -0.317], [-1.538, 9.77, -0.317], [-4.615, 9.77, -0.317], [0.0, 7.105, -0.317], [-3.077, 7.105, -0.317], [1.538, 4.441, -0.317], [-1.538, 4.441, -0.317], [-4.615, 7.993, 0.307], [-3.077, 10.658, 0.307], [-3.077, 5.329, 0.307], [-1.538, 7.993, 0.307], [-1.538, 2.664, 0.307], [0.0, 5.329, 0.307], [0.0, 0.0, 0.307], [1.538, 2.664, 0.307], [-4.615, 7.993, 2.2], [-3.077, 10.658, 2.2], [-3.077, 5.329, 2.2], [-1.538, 7.993, 2.2], [-1.538, 2.664, 2.2], [0.0, 5.329, 2.2], [0.0, 0.0, 2.2], [1.538, 2.664, 2.2], [-3.077, 12.434, 2.831], [0.0, 1.776, 2.831], [-1.538, 9.77, 2.831], [-4.615, 9.77, 2.831], [0.0, 7.105, 2.831], [-3.077, 7.105, 2.831], [1.538, 4.441, 2.831], [-1.538, 4.441, 2.831], [-3.085, 12.443, 4.716], [-0.002, 1.778, 4.72], [-1.538, 9.763, 4.715], [-4.621, 9.769, 4.703], [0.007, 7.108, 4.734], [-3.086, 7.095, 4.719], [1.54, 4.448, 4.735], [-1.532, 4.435, 4.732], [-1.547, 11.547, 5.308], [1.533, 0.883, 5.327], [-0.01, 8.878, 5.384], [-3.085, 8.874, 5.309], [1.548, 6.222, 5.382], [-1.538, 6.221, 5.329], [3.075, 3.563, 5.359], [0.011, 3.543, 5.362], [-1.56, 11.546, 7.177], [-3.097, 8.874, 7.175], [-1.533, 6.22, 7.206], [-4.616, 11.53, 7.21], [3.086, 3.567, 7.264], [0.032, 3.536, 7.268], [1.559, 6.226, 7.304], [-0.026, 8.888, 7.313], [-3.074, 10.632, 7.785], [0.005, 5.327, 7.827], [-6.155, 10.646, 7.826], [-0.038, 10.693, 7.822], [-3.059, 5.361, 7.882], [1.579, 2.627, 7.88], [-1.594, 7.983, 7.882], [-1.507, 2.672, 7.94], [-0.278, 5.157, 9.697], [-3.188, 10.679, 9.68], [-4.619, 8.409, 9.685], [-1.674, 13.07, 9.709], [-2.188, 7.955, 9.714], [-2.665, 5.574, 9.745], [2.009, 2.304, 9.73], [-1.274, 2.938, 9.862], [1.348, 6.334, 10.998], [-1.488, 9.767, 11.052], [0.264, 1.593, 11.088], [-4.783, 9.557, 13.006], [2.258, 4.005, 13.057], [-1.262, 6.773, 13.027], [0.406, 9.203, 14.544], [-0.674, 3.852, 14.571], [-3.141, 11.844, 14.585], [-1.812, 9.889, 15.377], [0.742, 1.898, 15.379], [1.73, 7.232, 15.389], [-3.133, 8.039, 15.965], [0.42, 5.37, 15.967], [4.052, 2.715, 15.987], [-4.918, 9.382, 16.93], [-1.346, 6.718, 16.941], [2.246, 4.056, 16.916], [-1.561, 10.251, 17.726], [-2.606, 4.927, 17.734], [0.997, 2.259, 17.726], [-3.817, 10.937, 18.307], [-0.239, 8.268, 18.32], [-1.262, 2.944, 18.295], [-3.246, 7.915, 19.547], [0.347, 5.248, 19.534], [3.936, 2.59, 19.534], [-3.823, 10.94, 20.824], [-0.23, 8.272, 20.836], [-1.258, 2.945, 20.815], [-1.591, 10.229, 21.465], [-2.605, 4.892, 21.466], [0.986, 2.24, 21.446], [-4.926, 9.388, 22.187], [-1.33, 6.715, 22.191], [2.261, 4.061, 22.181], [-3.117, 8.076, 23.081], [0.482, 5.392, 23.09], [4.056, 2.735, 23.086], [-1.85, 9.9, 23.827], [1.753, 7.214, 23.831], [0.724, 1.891, 23.8], [0.381, 9.184, 24.42], [-0.62, 3.818, 24.435], [-3.203, 11.85, 24.459], [-4.816, 9.564, 25.71], [-1.209, 6.85, 25.665], [2.387, 4.174, 25.735], [0.375, 9.177, 26.907], [-0.628, 3.816, 26.955], [-3.193, 11.851, 27.032], [-1.848, 9.888, 27.528], [1.74, 7.178, 27.476], [0.735, 1.911, 27.733], [-3.124, 8.069, 28.256], [0.456, 5.387, 28.296], [4.081, 2.735, 28.43], [-4.83, 9.4, 29.291], [-1.344, 6.73, 29.095], [2.218, 4.072, 29.291]]}}], "run_times": ["structure search with the learned potential PET-MAD (207 atoms): 1,189 s on 16 vCPUs (AMD EPYC).", "r²SCAN relaxation in our DFT code (207 atoms): 468 s on 16 vCPUs (AMD EPYC).", "r²SCAN single point in our DFT code (207 atoms): 501 s on 16 vCPUs (AMD EPYC)."]}